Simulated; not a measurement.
{"formula": "NbS2", "space_group": "R3m", "property": "band gap and magnetic moments under pressure", "method": {"name": "r²SCAN+rVV10, from cells of slightly less and more volume with the shape and atoms relaxed, at 0 K", "program": "dft", "known_error": "In our tests of r²SCAN on nine mostly stiff crystals without moments, the gap's dE/d ln V was on average 1.0 eV from the measured one and its dE/dP 7 meV per GPa, though a soft crystal's error per GPa can be many times that, and those tests say nothing of a magnet's slopes."}, "notes": ["Its molecules, chains or layers are only weakly bound to one another, so the modulus, and any slope per GPa, is rough.", "The remaining notes are on the crystal's structure and ground state.", "r²SCAN+rVV10 can choose the wrong magnetic order, or give one to a crystal that really has none."], "caution": "Some of these results are doubtful; see the notes after them.", "structure": {"cell": {"a": 3.34, "c": 18.384}, "sites": [["Nb", "3a", 0, 0, 0], ["S", "3a", 0, 0, 0.2487], ["S", "3a", 0, 0, 0.4183]], "relaxed_in": "r²SCAN+rVV10", "starting_structure": "a calculated one from the Materials Project"}, "values": {"gap_slope_with_pressure_meV_per_GPa": -8.8, "gap_slope_with_log_volume_eV": 0.33, "least_direct_gap_slope_with_log_volume_eV": 0.28, "log_moment_slope_with_log_volume": 0.49, "hydrostatic_bulk_modulus_GPa": 37.8}, "measured": ["Measured: bulk modulus 57 GPa (3-layer polytype, powder X-ray diffraction in a diamond anvil cell to 14 GPa)."], "ground_state": {"method": "r²SCAN+rVV10", "program": "dft", "energy_above_hull_meV_per_atom": 0, "band_gap_eV": 0.2, "magnetic_order": "antiferromagnetic"}, "notes_on_the_results": {"notes": ["With 1% less and more volume (steps of 0.01 in ln V), and the shape and atoms relaxed, in the same magnetic order, the pressure changes by +0.41 and −0.35 GPa, which is a bulk modulus of 37.8 GPa. Each 1% of volume changes a by 0.12% and c by 0.76%.", "The r²SCAN+rVV10 gap changes by −4 meV when squeezed and by +3 meV when stretched, so dE/d ln V is 0.33 eV and dE/dP is −8.8 meV per GPa.", "The least direct gap changes by −3 meV when squeezed and by +3 meV when stretched, so its dE/d ln V is 0.28 eV and its dE/dP is −7.4 meV per GPa.", "The integral of the spin density's size, which is 0.23 μB per atom, changes by −0.50% when squeezed and by +0.47% when stretched, so d ln m/d ln V is 0.49.", "A slope of under 1 eV in the volume is within the method's error, so even its sign is unsure.", "The remaining notes are on the crystal's structure and ground state.", "In its magnetic order, a distortion shifts atoms by up to 0.01 Å, which is averaged out in the structure that is given.", "Calculated moments can open a gap as narrow as this crystal's in one that is really a metal, as r²SCAN's do in TaSe₂, though a real gap may also be wider."]}, "run_times": {"this_property": ["r²SCAN+rVV10 relaxation in a fixed cell, 7 runs (12 atoms, 180 k-points, spin-polarised): from 26 s (1 step) to 2.8 min (5 steps) on 16 vCPUs, summing to 9.8 min.", "r²SCAN+rVV10 single point with band energies, 3 runs (12 atoms, 180 k-points, bands at 172 k-points, spin-polarised): 78 to 96 s each on 16 vCPUs, summing to 4.5 min.", "Together these used 3.8 vCPU-hours."]}}